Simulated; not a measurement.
{"formula": "Cs2AgSb", "space_group": "Cmcm", "property": "Bader charges", "method": {"name": "r²SCAN+rVV10, with Bader's analysis of the density", "program": "our DFT code", "known_error": "In our tests on over 100 crystals, our DFT code's and VASP's mean charges of an element differed by 0.01 e in the median, and by about 0.3 e at most, in perchlorates, where our DFT code's match a calculation with all the electrons."}, "notes": ["A Bader charge is not an oxidation state: in a salt it's usually smaller, and in an alloy it also counts how the atoms share the space.", "Our own script averages the atoms' charges, and gives any maximum of the density on a bond between two like atoms of a non-metal or metalloid to those atoms.", "The values leave out spin–orbit coupling.", "The remaining notes are on the crystal's structure and ground state.", "The gap in r²SCAN+rVV10 is typically 20 to 30% too narrow, by our tests."], "structure": {"cell": {"a": 11.53, "b": 8.424, "c": 6.721}, "sites": [["Cs", "8g", 0.169, 0.3454, 0.25], ["Ag", "4a", 0, 0, 0], ["Sb", "4c", 0, 0.7511, 0.25]], "relaxed_in": "r²SCAN+rVV10", "starting_structure": "a calculated one from the Open Quantum Materials Database"}, "values": {"mean_charges_e": {"Cs": 0.69, "Ag": -0.34, "Sb": -1.05}, "mean_basin_volumes_Å3": {"Cs": 40.7, "Ag": 33.5, "Sb": 48.3}}, "ground_state": {"method": "r²SCAN+rVV10", "program": "our DFT code", "energy_above_hull_meV_per_atom": 0, "magnetic_order": "none"}, "run_times": {"this_property": ["Our DFT code, r²SCAN+rVV10 single point with Bader charges (8 atoms, 144 k-points): 30 s on 4 vCPUs (Intel Xeon)."]}}